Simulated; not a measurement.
{"film": "amorphous In–Ga oxide (In:Ga = 1:1)", "defect": "one added H", "method": "Plane-wave PAW DFT in VASP 6.6.1, with the potentials In_d, Ga_d_GW, Zn, O and H, at 450 eV, in a periodic amorphous cell of about 72 metal atoms, made self-consistent at the one k-point (¼, ¼, ¼). Each run begins with a rough one in PBEsol, which in a charged cell gives a BRMIX warning, as it starts from neutral atoms. Every run is a single point at a structure that r²SCAN relaxed in our DFT code, in a cell that a learned potential had quenched. A defect's structure is a minimum from a search about one site. It needn't be the lowest there, nor its charge the stable one. The cell has one defect for about 100 O, and a uniform background cancels any charge. Its O are matched to the perfect film's by the least movement, which also names any vacant site, and a distance from the defect is from the nearest of that site and its H. r²SCAN and LAK are meta-GGAs, and HSE06 is a screened hybrid. A shift is a core electron's binding energy, as XPS sees it, less its element's mean in the perfect cell. An initial-state shift has no hole, and is that of the depth of r²SCAN's 1s level, for the metals too. A shift with the hole comes from the cost in total energy of taking an electron from one atom's O 1s, In 3d, Ga 2p or Zn 2p shell and out of the cell, while the valence electrons relax, without spin, and the atoms and the other core electrons are held. That cost less the 1s level's depth is set against its mean over eight O, or two atoms of that metal, drawn at random from the perfect cell, and the difference is added to the initial-state shift. A defect's cell is aligned with the perfect one on the levels of the half of the atoms that lie furthest from the defect. The atoms described are any hydroxyl's O, the nearest metal to any H on metal and, where electrons are trapped, the nearby metal or pair of metals whose spheres gain most s electrons in r²SCAN. Beside an H, those must also match the metals that hold the electrons in our DFT code. If that leaves no O or no metal, the most changed one is added, which is that within 4 Å whose 1s level the defect moves most, up or down. In, Ga and Zn count as bonded to O within 2.65, 2.35 and 2.5 Å, and to H within 2.45, 2.2 and 2.25, and H to O within 1.3.", "film's_making": "The film is modelled by 8 cubic, periodic and stoichiometric cells of 180 atoms, with no surface and no hydrogen of their own. A learned potential cooled each from a melt, at 10 K/ps from 1,900 to 700 K, at no pressure. r²SCAN relaxed the cells to zero pressure, though a cube keeps a shear stress of about 1 GPa, and aged them: it put a vacancy (neutral, and +2) or a proton at each O, or a hydride beside each metal atom, relaxed, undid that and relaxed again, and kept any form that was over 0.04 eV lower with no O–O or metal–metal bond. A wider search can still find lower ones. A sputtered or ALD film isn't made so, and its structure may differ.", "known_errors": "An initial-state shift can have the wrong sign beside a defect: in our first 450 or so defects, r²SCAN's hole added 0.4 to 1.0 eV at a hydroxyl, and took 0.3 to 1.0 eV from a metal with trapped electrons, 0.2 ± 0.1 from a hydride's metal and 0.1 ± 0.2 from an O beside a vacancy. Beside a charged defect that was alone, with no free carriers, the shifts would be roughly 0.2 eV higher for each positive charge and lower for each negative one, which can be 100% of them, and that isn't added. The few drawn atoms leave the zero of the shifts with a hole unsure by about 0.04 eV, or 8% of a shift of 0.5 eV. In five defects' cells, a cutoff of 600 eV or four k-points moved r²SCAN's shifts by at most 0.01 eV, or 2% of their mean size. Between gases, such shifts were within about 5% of those of PySCF with all electrons, though each metal had only two or three gases. No larger cell was tried, and no second code has repeated a film.", "lab_check": "Against hydroxyls' measured O 1s shifts in eight crystalline hydroxides and oxyhydroxides, r²SCAN's were 14% (0.16 eV) off on average, mostly too small, which passes our bar of 25%. LAK's and HSE06's were 12% off. In amorphous InGaZnO₄, ZnGa₂O₄ and ZnAl₂O₄, seven separations of O 1s from a metal's line, less the same in that metal's own oxide, were 92% (0.23 eV) off in r²SCAN, which misses that bar, though the sources themselves scatter by 0.1 to 0.3 eV. The shifts of metal–metal bonds in GaSe and InSe had the right sign and were 33% too small, but are too few for a test. No shift at a vacancy or a hydride was checked.", "series": "XPS shifts: added H atoms in amorphous In–Ga oxide (In:Ga = 1:1)", "cell": {"name": "cell 5, site 122", "atoms_with_no_defect": "In36 Ga36 O108", "side_Å": 13.21, "film's_density_g/cm³": 6.02}, "charge": "−1", "hydrogen_is": "H on metal", "atoms_within_4_Å_of_the_defect_or_described_below,_by_their_numbers_in_this_cell,_xyz_in_Å": "H 180: 0.00 0.00 0.00; Ga 42: 1.54 -0.11 -0.05; Ga 66: -1.18 -0.19 1.25; O 84: -1.29 -1.87 0.09; O 141: -2.10 1.00 0.01; O 80: 1.13 2.18 0.10; O 95: 1.70 -2.03 -0.02; O 86: -0.48 1.30 2.30; O 83: 2.04 0.22 -1.82; O 163: -0.51 1.26 -2.40; O 122: 0.06 -1.61 2.30; Ga 45: 0.19 -2.81 0.70; In 11: -0.81 2.74 0.87; O 126: 2.65 0.16 1.37; In 0: 1.25 2.29 -1.97; In 22: 0.45 -0.43 -3.26; Ga 55: -1.88 -2.27 -1.60; Ga 69: -2.08 2.23 -1.94; O 81: -2.51 -0.27 2.61; O 100: -0.75 -2.09 -3.04; In 32: 2.07 -1.12 2.97; Ga 56: -3.75 0.24 -0.54; In 21: 2.93 2.27 1.28; O 103: -1.14 3.63 -1.01; O 118: -3.27 -1.07 -2.00", "about_this_form": ["This form came from a search for H on metal, which usually isn't the lowest at this charge: in r²SCAN a hydroxyl beside a metal–metal bond is often lower."], "atoms": [{"line": "O 1s of atom 84", "is": "the most changed O within 4 Å", "neighbours_(and_how_many_O_each_metal_has)": "Ga at 1.83 Å (4 O), Ga at 1.86 Å (5 O), Ga at 2.05 Å (5 O); H at 2.28 Å", "from_the_defect_Å": 2.28, "in_the_perfect_film": "Ga at 1.84 Å (4 O), Ga at 1.87 Å (5 O), Ga at 2.01 Å (5 O)", "moved_from_there_Å": 0.43, "initial-state_shift_in_r²SCAN_eV": -0.18, "of_which_the_change_from_the_perfect_film_eV": -0.34, "shift_with_the_hole_eV": {"r²SCAN": 0.03, "LAK": 0.02, "HSE06": 0.02}}, {"line": "Ga 2p of atom 42", "is": "the nearest metal to an H on metal", "neighbours": "O at 1.82, 1.87, 1.93 and 2.33 Å; H at 1.55 Å; nearest metal Ga at 3.01 Å", "from_the_defect_Å": 1.55, "in_the_perfect_film": "O at 1.79, 1.83, 1.85 and 1.89 Å; nearest metal In at 2.87 Å", "moved_from_there_Å": 0.97, "initial-state_shift_in_r²SCAN_eV": -0.39, "of_which_the_change_from_the_perfect_film_eV": -0.08, "shift_with_the_hole_eV": {"r²SCAN": -0.64, "LAK": -0.61, "HSE06": -0.69}}], "other_atoms_within_4_Å": {"columns": "the atom (and its neighbours), its distance from the defect in Å, its initial-state shift in r²SCAN, and the change in that from the perfect film, in eV", "rows": ["Ga 66 (5 O and 1 H, was 5 O) 1.73 -0.19 -0.06", "O 141 (InGa3, was InGa2) 2.33 -0.52 -0.04", "O 80 (In3Ga, was In3) 2.46 -0.88 0.31", "O 95 (InGa2) 2.65 -0.26 -0.34", "O 86 (In2Ga) 2.68 -0.84 0.01", "O 83 (In3Ga, was In2Ga) 2.74 0.01 0.04", "O 163 (In2Ga) 2.76 -0.41 0.05", "O 122 (In2Ga2) 2.81 0.12 -0.17", "Ga 45 (5 O) 2.90 -0.07 -0.16", "In 11 (6 O) 2.99 -0.54 0.26", "O 126 (In2Ga) 2.99 -0.43 -0.22", "In 0 (5 O) 3.27 -0.10 0.22", "In 22 (5 O) 3.31 0.06 0.16", "Ga 55 (4 O) 3.35 -0.02 -0.11", "Ga 69 (5 O, was 4 O) 3.61 -0.04 0.09", "O 81 (InGa2) 3.63 -0.10 -0.07", "O 100 (In2Ga) 3.77 0.08 0.00", "In 32 (5 O) 3.79 0.36 -0.01", "Ga 56 (5 O) 3.80 -0.15 -0.11", "In 21 (6 O) 3.92 -0.56 0.05", "O 103 (InGa2) 3.94 0.13 0.12", "O 118 (Ga3) 3.98 0.29 -0.15"]}, "initial-state_shifts_in_r²SCAN_of_the_cell's_108_O": {"mean_change_from_the_perfect_film_of_the_13_within_4_Å_eV": -0.06, "greatest_eV": {"here": 0.99, "at_the_same_sites_in_the_perfect_film": 0.98}, "number_over_+0.8_eV": {"here": 1, "at_the_same_sites_in_the_perfect_film": 2}}, "rough_addition_to_the_shifts_beside_the_defect_if_it_were_alone,_with_no_background_or_free_carriers,_as_a_point_charge_in_the_film's_calculated_static_permittivity_eV": -0.2, "mean_seconds_for_one_hole_on_16_vCPUs,_with_the_last_two_starting_from_r²SCAN's_orbitals": {"the start in PBEsol": 224, "r²SCAN": 366, "LAK": 512, "HSE06": 2564}, "run_times": ["r²SCAN ground state, with core levels and field gradients, in VASP, 2 runs (180 to 181 atoms): 473 to 792 s each on 16 vCPUs (AMD EPYC, Intel Xeon).", "single points with a core hole in r²SCAN, then LAK, then HSE06, in VASP, 2 runs (181 atoms): 3,475 to 3,861 s each on 16 vCPUs (AMD EPYC).", "LAK ground state, with core levels and field gradients, in VASP (181 atoms): 1,141 s on 16 vCPUs (AMD EPYC).", "HSE06 ground state, with core levels and field gradients, in VASP (181 atoms): 4,585 s on 16 vCPUs (AMD EPYC)."]}